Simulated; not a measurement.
{"formula": "TcO2", "space_group": "P2_1/c", "property": "phonon spectrum", "method": {"name": "harmonic phonons by finite displacements in r²SCAN", "program": "The DFT code for the forces and phonopy 4.13 for the interpolation, with our own scripts for the force constants and sums", "known_error": "In our tests of r²SCAN on magnetic insulators, mostly with a U, the highest optical frequency at Γ, without any longitudinal shift, was typically 1% from the measured one and at worst 35% (17 crystals), and the entropy, which lacks the spins' part, up to 22% too low (4)."}, "notes": ["The force constants are from frozen waves at 10 distinct wavevectors, on a superlattice that is at least 11 Å across.", "The LO–TO splitting is from Born charges and ε∞ found by perturbation theory with PBEsol+U, on the crystal as relaxed in PBEsol+U, with a U of 3.5 eV on Tc, so the longitudinal modes and the highest frequency are less sure than the rest.", "The optical frequencies at Γ are without the shift of the longitudinal modes.", "The sums over the modes are given whether or not the crystal survives to each temperature, and leave out anharmonicity, thermal expansion and the spins' part.", "An instability between the calculated wavevectors could be missed, as could a weak one to a uniform strain.", "The Debye temperature is that of a Debye spectrum with the same mean frequency, and can lie far from the usual one, which rests on the sound waves.", "The dispersion's lines are in the reciprocal axes of the conventional cell, and run from Γ up to the wave that doubles the primitive cell. A point with * is interpolated, which is least sure for the lowest branches, and can make a real mode imaginary. At ζ = 0 the longitudinal modes have their shift for that direction.", "Wavevectors q are in the reciprocal axes of the conventional cell.", "The remaining notes are on the crystal's structure and ground state.", "r²SCAN can choose the wrong magnetic order, or give one to a crystal that really has none."], "caution": "The crystal's structure or ground state is in some doubt; see the notes after the results.", "values": {"has_imaginary_modes": false, "highest_frequency_cm-1": 838, "optical_frequencies_at_gamma_cm-1": [114, 166, 185, 188, 211, 212, 284, 287, 312, 312, 318, 323, 335, 338, 341, 350, 393, 447, 500, 504, 511, 519, 523, 527, 547, 603, 603, 616, 620, 728, 741, 746, 776], "highest_longitudinal_frequency_at_gamma_cm-1": 838, "frequencies_at_zone_boundary_cm-1": {"q = (1/2, 1/2, 1/2)": [112, 112, 138, 138, 180, 180, 211, 211, 264, 264, 271, 271, 278, 278, 316, 316, 352, 352, 391, 391, 473, 473, 504, 504, 528, 528, 537, 537, 605, 605, 621, 621, 743, 743, 759, 759], "q = (1/2, 0, 0)": [117, 125, 141, 151, 197, 204, 223, 229, 235, 236, 282, 284, 289, 295, 315, 328, 343, 344, 363, 383, 470, 476, 489, 489, 517, 533, 536, 561, 592, 620, 626, 641, 728, 748, 753, 770], "q = (0, 0, 1/2)": [118, 118, 148, 148, 205, 205, 219, 219, 236, 236, 285, 285, 298, 298, 315, 315, 337, 337, 375, 375, 465, 465, 508, 508, 524, 524, 540, 540, 609, 609, 630, 630, 738, 738, 765, 765], "q = (1/2, 0, 1/2)": [129, 129, 172, 172, 215, 215, 226, 226, 237, 237, 281, 281, 296, 296, 314, 314, 325, 325, 384, 384, 472, 472, 480, 480, 525, 525, 550, 550, 575, 575, 654, 654, 744, 744, 785, 785], "q = (0, 1/2, 0)": [130, 130, 179, 179, 187, 187, 225, 225, 243, 243, 284, 284, 297, 297, 308, 308, 310, 310, 385, 385, 469, 469, 496, 496, 524, 524, 547, 547, 579, 579, 661, 661, 743, 743, 783, 783], "q = (0, 1/2, 1/2)": [153, 153, 157, 157, 198, 198, 208, 208, 250, 250, 266, 266, 285, 285, 298, 298, 374, 374, 374, 374, 476, 476, 487, 487, 517, 517, 545, 545, 603, 603, 627, 627, 748, 748, 755, 755], "q = (1/2, 1/2, 0)": [153, 153, 157, 157, 196, 196, 212, 212, 252, 252, 272, 272, 283, 283, 308, 308, 358, 358, 372, 372, 468, 468, 504, 504, 515, 515, 540, 540, 602, 602, 644, 644, 737, 737, 765, 765]}, "dispersion_cm-1": {"(ζ, 0, 0)": {"ζ = 0": [0, 0, 0, 114, 166, 185, 188, 211, 212, 284, 287, 312, 318, 320, 323, 335, 338, 341, 351, 393, 500, 504, 511, 519, 523, 527, 535, 568, 603, 616, 620, 683, 727, 746, 768, 776], "ζ = 1/4*": [61, 75, 115, 154, 170, 177, 199, 207, 229, 274, 292, 300, 300, 307, 322, 337, 340, 343, 349, 389, 485, 489, 496, 507, 516, 541, 551, 555, 589, 613, 627, 671, 727, 748, 754, 774], "ζ = 1/2": [117, 125, 141, 151, 197, 204, 223, 229, 235, 236, 282, 284, 289, 295, 315, 328, 343, 344, 363, 383, 470, 476, 489, 489, 517, 533, 536, 561, 592, 620, 626, 641, 728, 748, 753, 770]}, "(0, ζ, 0)": {"ζ = 0": [0, 0, 0, 114, 166, 185, 188, 211, 212, 284, 287, 312, 317, 318, 323, 335, 338, 350, 375, 393, 447, 500, 504, 511, 522, 523, 527, 547, 603, 616, 620, 659, 727, 741, 776, 838], "ζ = 1/4*": [74, 103, 126, 157, 170, 184, 194, 211, 217, 283, 292, 294, 305, 309, 310, 325, 328, 336, 376, 392, 442, 493, 495, 505, 519, 525, 541, 554, 579, 598, 644, 661, 735, 740, 780, 808], "ζ = 1/2": [130, 130, 179, 179, 187, 187, 225, 225, 243, 243, 284, 284, 297, 297, 308, 308, 310, 310, 385, 385, 469, 469, 496, 496, 524, 524, 547, 547, 579, 579, 661, 661, 743, 743, 783, 783]}, "(0, 0, ζ)": {"ζ = 0": [0, 0, 0, 114, 166, 185, 188, 211, 212, 284, 287, 312, 313, 318, 323, 335, 338, 341, 353, 393, 500, 504, 511, 519, 523, 527, 547, 572, 603, 616, 620, 635, 727, 746, 776, 790], "ζ = 1/4*": [57, 80, 114, 156, 158, 192, 197, 209, 224, 273, 290, 301, 305, 310, 314, 329, 335, 346, 352, 388, 482, 485, 515, 517, 519, 528, 542, 554, 603, 614, 625, 632, 731, 741, 771, 771], "ζ = 1/2": [118, 118, 148, 148, 205, 205, 219, 219, 236, 236, 285, 285, 298, 298, 315, 315, 337, 337, 375, 375, 465, 465, 508, 508, 524, 524, 540, 540, 609, 609, 630, 630, 738, 738, 765, 765]}}, "density_of_states": {"bin_width_cm-1": 50, "percent_of_modes": [0, 1, 5, 9, 10, 11, 11, 7, 0, 9, 12, 5, 6, 1, 6, 5, 0]}, "mean_frequency_cm-1": 406, "mean_frequency_by_element_cm-1": {"Tc": 252, "O": 483}, "debye_temperature_of_the_mean_frequency_K": 780, "widest_gap_cm-1": 48, "branch_groups": [{"branches": 20, "range_cm-1": [0, 393], "kinetic_energy_percent": {"Tc": 55, "O": 45}}, {"branches": 12, "range_cm-1": [441, 690], "kinetic_energy_percent": {"O": 94}}, {"branches": 4, "range_cm-1": [727, 838], "kinetic_energy_percent": {"O": 95}}], "zero_point_energy_meV_per_atom": 75.6, "vibrational_free_energy_meV_per_atom": {"50 K": 76, "100 K": 75, "200 K": 69, "298 K": 56, "600 K": -17, "1000 K": -169}, "vibrational_entropy_J_per_K_mol_atoms": {"50 K": 0.5, "100 K": 2.7, "200 K": 9.3, "298 K": 15.6, "600 K": 30.1, "1000 K": 42.1}, "isochoric_heat_capacity_J_per_K_mol_atoms": {"50 K": 1.4, "100 K": 5.8, "200 K": 13.5, "298 K": 18.0, "600 K": 22.7, "1000 K": 24.1}, "isochoric_specific_heat_at_298_K_J_per_g_K": 0.415, "mean_on_site_force_constant_N_per_m": {"Tc": 454, "O": 250}, "rms_displacement_along_one_axis_at_298_K_Å": {"Tc": 0.051, "O": 0.07}, "rms_displacement_along_one_axis_at_0_K_Å": {"Tc": 0.029, "O": 0.052}, "rms_displacement_by_axis_at_298_K_Å": {"Tc": {"a": 0.051, "b": 0.049, "c": 0.05}, "O": {"a": 0.07, "b": 0.072, "c": 0.071}}}, "structure": {"cell": {"a": 5.508, "b": 4.804, "c": 5.533, "beta": 117.84}, "sites": [["Tc", "4e", 0.2375, 0.0079, 0.2208], ["O", "4e", 0.1139, 0.7015, 0.3791], ["O", "4e", 0.3938, 0.1839, 0.5944]], "relaxed_in": "r²SCAN", "starting_structure": "a calculated one from the Materials Project"}, "ground_state": {"method": "r²SCAN", "program": "dft", "energy_above_hull_meV_per_atom": 0, "magnetic_order": "antiferromagnetic"}, "notes_on_the_results": {"notes": ["The zone's boundary is listed only where a wave doubles the cell. The softest mode there has 87% of its kinetic energy on Tc and 13% on O. Tc moves furthest.", "The forces are those of its calculated antiferromagnetic order at 0 K.", "The remaining notes are on the crystal's structure and ground state.", "Without a U, the gap in r²SCAN of a compound with moments on an open d shell can be several times too narrow."]}, "run_times": {"this_property": ["r²SCAN single point, 118 runs (spin-polarised): from 21 s (24 atoms, 256 k-points) to 11 min (96 atoms, 64 k-points) on 16 vCPUs, summing to 6.9 h.", "PBEsol+U single point (24 atoms, 32 k-points, spin-polarised): 14 s on 4 vCPUs (AMD EPYC).", "PBEsol+U single point (24 atoms, 144 k-points, spin-polarised): 7 s on 16 vCPUs (AMD EPYC).", "PBEsol+U relaxation, 2 runs (24 atoms, 32 k-points, spin-polarised): 7 s (2 steps) and 12 s (9 steps) on 16 vCPUs (AMD EPYC).", "PBEsol+U single point with band energies, 3 runs (24 atoms, 144 k-points, spin-polarised): from 15 s (bands at 30 k-points) to 30 s (bands at 104 k-points) on 16 vCPUs (AMD EPYC), summing to 64 s.", "PBEsol+U DFPT permittivity and Born charges with their ground state (24 atoms, 105 k-points, further k-points of its own for the field's response, spin-polarised): 73 s on 16 vCPUs (AMD EPYC).", "phonopy, phonon spectrum and thermal properties from given force constants (12 atoms): 5 s on 4 vCPUs (AMD EPYC).", "phonopy, phonon density of states from given force constants (12 atoms): 3 s on 4 vCPUs (AMD EPYC).", "phonopy, phonon dispersion from given force constants (12 atoms): 2 s on 4 vCPUs (AMD EPYC).", "Together these used 111 vCPU-hours."]}}